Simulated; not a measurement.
{"formula": "LiAgTiF6", "space_group": "P-31c", "property": "Bader charges", "method": {"name": "r²SCAN, with Bader's analysis of the density", "program": "our DFT code", "known_error": "In our tests on over 100 crystals, our DFT code's and VASP's mean charges of an element differed by 0.01 e in the median, and by about 0.3 e at most, in perchlorates, where our DFT code's match a calculation with all the electrons."}, "notes": ["A Bader charge is not an oxidation state: in a salt it's usually smaller, and in an alloy it also counts how the atoms share the space.", "Our own script averages the atoms' charges, and gives any maximum of the density on a bond between two like atoms of a non-metal or metalloid to those atoms.", "The remaining notes are on the crystal's structure and ground state.", "r²SCAN puts Cu's and Ag's filled d levels too high, so such a compound's gap is typically 1 to 2 eV too narrow, and can close."], "structure": {"cell": {"a": 5.167, "c": 10.257}, "sites": [["Li", "2c", "1/3", "2/3", 0.25], ["Ag", "2b", 0, 0, 0], ["Ti", "2d", "2/3", "1/3", 0.25], ["F", "12i", 0.0197, 0.3825, 0.6469]], "relaxed_in": "r²SCAN", "starting_structure": "a calculated one from the Alexandria database"}, "values": {"mean_charges_e": {"Li": 0.92, "Ag": 0.87, "Ti": 2.53, "F": -0.72}, "mean_basin_volumes_Å3": {"Li": 2.9, "Ag": 19.9, "Ti": 6.5, "F": 14.8}}, "ground_state": {"method": "r²SCAN", "program": "our DFT code", "energy_above_hull_meV_per_atom": 9, "magnetic_order": "none"}, "run_times": {"this_property": ["Our DFT code, r²SCAN single point with Bader charges (18 atoms, 196 k-points): 23 s on 4 vCPUs (Intel Xeon)."]}}